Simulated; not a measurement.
{"molecule": "LaH(iPr)2", "what": "The cross section and rate for the ionisation of hydridodiisopropyllanthanum by electrons, with its polarisability, in the gas", "formula": "C6H15La", "ligands": {"iPr": "isopropyl"}, "about": "Each species is calculated as one molecule in vacuum, in its lowest form found. Molecules are chosen to fill series, and some have never been made.", "note": "LaH(iPr)2 has 2 further La–C contacts at a bonding distance (2.90 Å) and 4 further La–H contacts at a bonding distance (2.50, 2.70 Å).", "series": ["The ions of MH(iPr)2, in the gas", "The ions of LaHX2, in the gas"], "method": {"structure": "The lowest form found of the neutral, a singlet, from starts that the learned potential OrbMol-v2 proposed. It was relaxed in ωB97X-D3(BJ), in PySCF.", "cross_section": "The binary-encounter-Bethe (BEB) model of Kim and Rudd (Phys. Rev. A 50, 3954), a formula with no fitted constant, on the binding and kinetic energies of Hartree–Fock orbitals from PySCF 2.15.1. Those are in def2-TZVP. The level with the largest share (99%) of the orbital that ωB97X-D3(BJ)'s ion lacks is moved to ωB97M-V's vertical ionisation energy, as is any that lies above that, and the others keep Hartree–Fock's energies, which are often too deep. The rates depend strongly on those levels, so they're rougher than the peak. It's the total over all the ions that a collision gives, but leaves out excitation followed by autoionisation. Orbitals of like energies are listed together. Atoms beyond Ne have that basis uncontracted, and SBKJC core potentials, after Huo and Kim (Chem. Phys. Lett. 319, 576). Ionisation from those cores is left out.", "on_G₀W₀'s_levels": "The same sum, on ωB97X-D3(BJ)'s orbitals in that basis, with their binding energies from PySCF's G₀W₀ (density-fitted, by analytic continuation), and with no level moved. Each estimates a band of the photoelectron spectrum, without spin–orbit coupling, though beyond about 20 eV a real band often breaks up into satellites. Levels that DFT puts deeper than 40 eV only keep DFT's energies, and are marked so. A level's make-up is Löwdin's, in the free atoms' orbitals.", "dipole_and_polarisability": "ωB97M-V without its VV10 term, in PySCF, with all electrons in x2c-TZVPPall and diffuse functions. The polarisability is the electronic part alone, from the dipole in small static fields."}, "checks_against_measurements": ["On 1 measured peak cross section of a transition metal's compound, BEB on Hartree–Fock's levels is off by 0.30 Å² (2.0%), but that is too few to judge. BEB on G₀W₀'s levels is off by 9.7%.", "The rates, and the cross sections away from the peak, aren't checked.", "On 23 measured first photoelectron bands of transition metals' compounds (mostly closed shells), G₀W₀ is off by a mean of 0.25 eV (2.6%) and at most 0.7 eV, which passes the limit of 5% that was set beforehand. Their deeper levels aren't checked.", "On 16 measured polarisabilities (of hydrides, halides, three metallocenes and OsO4), ωB97M-V is off by a mean of 0.31 Å³ (3.6%), which passes the limit of 6% that was set beforehand, as do its trends. It had no case like this one, so this counts as unchecked."], "vertical_ionisation_energy_eV": {"ωB97M-V": 7.21, "PBE0-D3(BJ)": 6.88, "r²SCAN-D4": 6.71, "B2GP-PLYP-D3(BJ)": 7.02, "CCSD(T)": 7.13}, "Hartree–Fock_orbitals_[binding_eV,kinetic_eV,electrons]": [[7.8, 30.5, 2, "moved to the ionisation energy"], [8.3, 29.1, 2], [8.8, 13.8, 2], [12.9, 29.7, 4], [13.1, 33.6, 4], [14.7, 26.3, 4], [15.3, 27.3, 4], [15.6, 25.9, 2], [16.1, 23.9, 2], [16.6, 24.8, 4], [20.8, 33.1, 4], [25.3, 34.4, 4], [26.2, 30.1, 2], [26.9, 25.7, 2], [27.5, 24.3, 2], [28.6, 31.9, 2], [29.4, 27.9, 2], [47.8, 16.9, 2], [305.1, 435.9, 12]], "BEB_cross_section_Å²": {"8 eV": 0.232, "10 eV": 1.55, "12 eV": 3.03, "15 eV": 5.39, "20 eV": 10.3, "30 eV": 17.1, "50 eV": 22.5, "70 eV": 23.3, "100 eV": 22.3, "200 eV": 17.3, "500 eV": 9.93, "1000 eV": 5.97}, "its_peak": {"eV": 68, "Å²": 23.3}, "BEB_rate_coefficient_for_Maxwellian_electrons_m³_per_s": {"kT = 2 eV": {"value": 1.7e-15, "with_the_methods'_highest_and_lowest_ionisation_energies": [1.7e-15, 2e-15]}, "kT = 3 eV": {"value": 9e-15, "with_the_methods'_highest_and_lowest_ionisation_energies": [9e-15, 1e-14]}, "kT = 5 eV": {"value": 4.3e-14, "with_the_methods'_highest_and_lowest_ionisation_energies": [4.3e-14, 4.6e-14]}, "kT = 10 eV": {"value": 1.9e-13, "with_the_methods'_highest_and_lowest_ionisation_energies": [1.9e-13, 1.9e-13]}}, "on_G₀W₀'s_levels": {"G₀W₀_levels_[binding_eV,kinetic_eV,electrons,make-up]": [[7.2, 31.0, 2, "65% C 2p"], [7.6, 29.4, 2, "58% C 2p, 25% La 5d"], [8.1, 14.2, 2, "65% H 1s, 21% La 5d"], [12.1, 30.1, 4, "56% C 2p, 41% H 1s"], [12.1, 34.3, 4, "74% C 2p, 23% H 1s"], [13.8, 26.9, 4, "58% C 2p, 36% H 1s"], [14.2, 28.1, 4, "68% C 2p, 29% H 1s"], [14.5, 26.3, 2, "60% C 2p, 31% H 1s"], [14.9, 24.3, 2, "63% C 2p, 30% H 1s"], [15.4, 25.4, 4, "66% C 2p, 28% H 1s"], [18.5, 34.0, 4, "34% C 2p, 31% C 2s"], [22.3, 35.4, 4, "48% C 2s, 33% H 1s"], [23.3, 33.9, 2, "39% C 2s, 34% La 5p"], [24.0, 32.8, 2, "43% C 2s, 26% La 5p"], [25.0, 24.9, 4, "81% La 5p"], [25.7, 25.0, 2, "56% La 5p, 24% C 2s"], [43.1, 17.2, 2, "95% La 5s", "DFT's"], [279.2, 435.5, 12, "99% C 1s", "DFT's"]], "BEB_cross_section_Å²": {"8 eV": 0.321, "10 eV": 2.1, "12 eV": 3.71, "15 eV": 6.82, "20 eV": 12.6, "30 eV": 20.2, "50 eV": 25.7, "70 eV": 26.4, "100 eV": 25.0, "200 eV": 19.1, "500 eV": 10.9, "1000 eV": 6.55}, "its_peak": {"eV": 66, "Å²": 26.4}, "BEB_rate_coefficient_for_Maxwellian_electrons_m³_per_s": {"kT = 2 eV": 2.2e-15, "kT = 3 eV": 1.1e-14, "kT = 5 eV": 5.3e-14, "kT = 10 eV": 2.2e-13}, "agreement": "Its first level, at 7.22 eV, is within 1% of ωB97M-V's vertical ionisation energy. Its peak is 13% above that on Hartree–Fock's levels, and its rate at kT = 3 eV is 27% above theirs."}, "in_ωB97M-V": {"dipole_moment_D": 3.21, "mean_polarisability_Å³": 20.3}, "atoms_in_ωB97X-D3(BJ)_Å": "La 0.000 0.000 0.000; H -2.089 -0.050 0.600; C -0.991 -0.972 -2.698; C 0.448 -0.626 -2.335; C 0.827 0.805 -2.661; H -1.162 -2.061 -2.673; H -1.311 -0.610 -3.695; H -1.745 -0.537 -1.992; H 1.178 -1.341 -2.737; H 1.919 0.944 -2.721; H 0.486 1.565 -1.886; H 0.379 1.214 -3.587; C 0.606 -0.672 2.895; C 1.628 -0.403 1.797; C 2.079 1.043 1.732; H -0.419 -0.292 2.651; H 0.846 -0.203 3.869; H 0.482 -1.753 3.073; H 2.482 -1.093 1.823; H 1.360 1.731 1.181; H 2.173 1.554 2.709; H 3.035 1.158 1.196", "run_times": ["ωB97X-D3(BJ) relaxations of a neutral species, with its vibrations, and its single points in four functionals and with spin–orbit coupling, and its ions at that structure, its Hartree–Fock orbitals and its dipole in small fields, in PySCF (22 atoms): 1,631 s on 8 vCPUs (AMD EPYC).", "ωB97X-D3(BJ) single points of a neutral and its cation, with the neutral's Hartree–Fock orbitals and G0W0 levels, in PySCF (22 atoms): 124 s on 8 vCPUs (AMD EPYC)."]}